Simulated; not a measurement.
{"formula": "EuPS3", "space_group": "P2_1/c", "property": "lattice thermal conductivity", "of": {"temperature_K": 300}, "method": {"name": "the phonons' Boltzmann equation with three-phonon, four-phonon and isotope scattering but none by spins, and wave-like tunnelling between branches, on forces from r²SCAN", "program": "The DFT code, phono3py 4.13 and FourPhonon 1.3, with our own scripts for the force constants", "known_error": "In our test of r²SCAN near 300 K on 44 crystals that are bonded in three dimensions, it lay typically 13% above single crystals' measured values and 50% above polycrystals', and one in ten was off by a factor of 2. None of those was a metal or a magnet, or held hydrogen."}, "notes": ["The conductivity is a mean over directions, for the perfect lattice as it is at 0 K, whether or not that survives to this temperature.", "The force constants were fitted to the forces in 70 randomly displaced supercells, with Born charges found by perturbation theory with PBEsol+U, on the crystal as relaxed in that, with a U of 8.8 eV on Eu.", "The forces are those of the ferromagnetic state that was calculated, at 0 K. Heat that the spins carry is left out, and so is their scattering of phonons. That scattering would lower the lattice's part, above all where the spins are disordered. In our test at 300 K, MnF₂, MnO and MnTe, and NiO and Fe₂O₃ with a U, came out at 0.7 to 1.4 times their measured conductivities, but Cr₂O₃ at 3.4 times.", "The strongest bonds set the cubic forces' share, which says little of a loosely held atom.", "The carriers' medians are weighted by the heat that each mode carries, and that of the free path needn't be the product of the other two. These medians follow whichever modes still carry the heat, so more scattering can raise them.", "Branches are counted from the lowest at each wavevector.", "The phonons' mesh has 315 wavevectors, and a listed mode's share of the heat is that of all its equivalent wavevectors together. The modes nearest Γ also stand for the longer waves that the mesh misses, so their shares, and those of the lowest frequencies, depend on the mesh.", "Tunnelling between branches is in the conductivity, and is left out of the shares of the heat and of the medians.", "An element's sites are numbered in the order in which the structure lists them.", "The heat capacity and the diffusivity too are the vibrations' alone.", "Wavevectors q are in the reciprocal axes of the conventional cell.", "The remaining notes are on the crystal's structure and ground state.", "r²SCAN can make the volume of a compound of divalent Eu 5% too small.", "r²SCAN puts europium's filled 4f states too high, so the real gap may be much wider than r²SCAN's.", "r²SCAN can choose the wrong magnetic order, or give one to a crystal that really has none."], "values": {"conductivity_W_per_m_K": 1.6, "conductivity_by_axis_W_per_m_K": {"a": 1.4, "b": 1.7, "c": 1.7}, "principal_conductivities_W_per_m_K": [1.4, 1.7, 1.8], "isotopically_pure_conductivity_W_per_m_K": 1.6, "conductivity_in_100_nm_grains_W_per_m_K": 1.0, "conductivity_by_axis_within_one_100_nm_grain_W_per_m_K": {"a": 0.89, "b": 1.0, "c": 1.1}, "frequency_below_which_heat_is_carried_in_100_nm_grains_cm-1": {"50%": 35, "90%": 65}, "percent_of_heat_by_the_lowest_three_branches_in_100_nm_grains": 81, "lattice_thermal_diffusivity_mm2_per_s": 1.1, "isochoric_heat_capacity_MJ_per_m3_K": 1.54, "heat_carriers": {"median_free_path_nm": 55, "median_speed_km_per_s": 2.1, "median_lifetime_ps": 23, "percent_of_heat_capacity_that_carries_half_the_heat": 0.35}, "frequency_below_which_heat_is_carried_cm-1": {"50%": 27, "90%": 53}, "percent_of_heat_by_frequency_cm-1": {"0 to 20": 21, "20 to 30": 31, "30 to 40": 23, "40 to 50": 12, "50 to 60": 5, "60 to 70": 2, "70 to 80": 1, "over 80": 4}, "percent_of_heat_by_branch": {"1": 30, "2": 26, "3": 33, "4": 2, "5": 2, "6": 1, "7 to 60": 6}, "modes_that_carry_the_most_heat": [{"branch": 3, "at": "q = (0, 1/7, 0)", "equivalent_wavevectors": 2, "frequency_cm-1": 23, "speed_km_per_s": 3.5, "lifetime_ps": 68, "percent_of_heat": 5.6}, {"branch": 3, "at": "q = (0, 0, 1/5)", "equivalent_wavevectors": 2, "frequency_cm-1": 27, "speed_km_per_s": 3.7, "lifetime_ps": 42, "percent_of_heat": 3.9}, {"branch": 3, "at": "q = (1/9, 0, −1/5)", "equivalent_wavevectors": 2, "frequency_cm-1": 25, "speed_km_per_s": 3.9, "lifetime_ps": 34, "percent_of_heat": 3.3}, {"branch": 3, "at": "q = (1/9, 1/7, 0)", "equivalent_wavevectors": 4, "frequency_cm-1": 35, "speed_km_per_s": 3.5, "lifetime_ps": 24, "percent_of_heat": 3.2}, {"branch": 1, "at": "q = (1/9, 0, −1/5)", "equivalent_wavevectors": 2, "frequency_cm-1": 12, "speed_km_per_s": 2.0, "lifetime_ps": 120, "percent_of_heat": 3.0}, {"branch": 3, "at": "q = (1/9, 0, 0)", "equivalent_wavevectors": 2, "frequency_cm-1": 25, "speed_km_per_s": 3.6, "lifetime_ps": 34, "percent_of_heat": 3.0}, {"branch": 1, "at": "q = (0, 1/7, 0)", "equivalent_wavevectors": 2, "frequency_cm-1": 14, "speed_km_per_s": 2.1, "lifetime_ps": 92, "percent_of_heat": 2.9}, {"branch": 2, "at": "q = (1/9, 1/7, −1/5)", "equivalent_wavevectors": 4, "frequency_cm-1": 20, "speed_km_per_s": 2.4, "lifetime_ps": 42, "percent_of_heat": 2.7}], "heat_capacity_weighted_anharmonic_linewidth_percent_of_frequency": 2.5, "cubic_forces_at_classical_thermal_displacements_percent_of_harmonic": 17, "four_phonon_percent_of_heat_carrying_phonons_scattering": 7, "tunnelling_percent_of_conductivity": 7}, "structure": {"cell": {"a": 6.634, "b": 7.555, "c": 11.288, "beta": 124.29}, "sites": [["Eu", "4e", 0.2073, 0.1163, 0.2494], ["P", "4e", 0.132, 0.6071, 0.0661], ["S", "4e", 0.0856, 0.1989, 0.9397], ["S", "4e", 0.2812, 0.6874, 0.9599], ["S", "4e", 0.369, 0.4995, 0.2609]], "relaxed_in": "r²SCAN", "starting_structure": "a measured one from the Crystallography Open Database"}, "ground_state": {"method": "r²SCAN", "program": "dft", "energy_above_hull_meV_per_atom": 0, "magnetic_order": "ferromagnetic"}, "notes_on_the_results": {"notes": ["The direction of the lowest principal value lies 11° from a.", "The conductivity would be 7% higher without four-phonon scattering, and unchanged in the relaxation-time approximation.", "Our own correction for the longest sound waves, which phono3py's mesh samples poorly, gives 20% of the conductivity.", "The grains' walls are taken to scatter every phonon. The conductivity in grains includes 0.11 W/(m K) of tunnelling, which was calculated again with the walls' scattering added to the modes' widths. The values by axis within one grain include tunnelling.", "Tunnelling isn't calculated again for the mean values without four-phonon scattering and with one isotope of each element, but is held at 0.11 W/(m K).", "By the fitted force constants, the lowest optical mode at Γ is 59 cm⁻¹, moving the atoms mostly along a, with 87% of its kinetic energy on Eu and 12% on S; and the lowest mode of the waves that double the cell, at q = (1/2, 0, 0), is 34 cm⁻¹, with 71% of its kinetic energy on Eu and 22% on S (11% on S3). Under 40 cm⁻¹ the fit can be off by tens of cm⁻¹, and can hide a weak instability. A mode can be low because its atoms are heavy, so these shares needn't show which atom is held most loosely.", "A separate calculation of its harmonic spectrum, by frozen waves, found no imaginary mode at its own wavevectors."]}, "run_times": {"this_property": ["Drawing of randomly displaced supercells: 2 s on 4 vCPUs (AMD EPYC).", "r²SCAN single point, 74 runs (spin-polarised): from 31 s (60 atoms, 6 k-points) to 2.0 min (100 atoms, 9 k-points) on 16 vCPUs, summing to 71 min.", "PBEsol+U single point (20 atoms, 24 k-points, spin-polarised): 18 s on 4 vCPUs (AMD EPYC).", "PBEsol+U single point (20 atoms, 96 k-points, spin-polarised): 17 s on 16 vCPUs (AMD EPYC).", "PBEsol+U relaxation (20 atoms, 24 k-points, spin-polarised, 7 steps): 12 s on 16 vCPUs (AMD EPYC).", "PBEsol+U single point with band energies, 2 runs (20 atoms, 96 k-points, spin-polarised): 20 s (bands at 25 k-points) and 47 s (bands at 75 k-points) on 16 vCPUs (AMD EPYC).", "PBEsol+U DFPT permittivity and Born charges with their ground state (20 atoms, 36 k-points, further k-points of its own for the field's response, spin-polarised): 80 s on 16 vCPUs (AMD EPYC).", "phono3py and FourPhonon, phonon Boltzmann transport with three-phonon scattering and randomly sampled four-phonon processes, after a fit of force constants to given forces (20 atoms, 315 three-phonon q-points): 4.4 min on 16 vCPUs (AMD EPYC).", "Together these used 21 vCPU-hours."]}}